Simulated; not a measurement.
{"formula": "Y4Rh3Ga", "space_group": "Pmm2", "property": "relaxed structure and formation energy", "method": {"name": "r²SCAN", "program": "dft", "known_error": "On alloys and other crystals with few anions or none in our tests, it missed measured formation enthalpies by 0.05 eV per atom and volumes by 1.5% on average. Its competing phases and elements may have used any of our builds. Put on one zero, their energies agreed within 0.13 meV per atom in nine of ten, but about one magnetic run in fifty ended in another state."}, "notes": ["A learned potential took the relaxation's first steps, and DFT finished it. No distortion of lower symmetry was looked for, except any that an order of spins or orbitals brings, so the crystal may be unstable against one.", "The hull is built from a list of measured and predicted phases of these elements, in the same method. Most of those were relaxed by a learned potential and then loosely by DFT, which in a few left the potential's cell as it was.", "In our tests the cohesive energies of 22 transition metals missed by 0.4 eV per atom on average, and a compound carries its elements' errors in proportion.", "The states at the Fermi level are averaged over about 0.1 eV.", "A label such as Y1 counts that element's sites, in the structure's order.", "The formation energy is relative to hcp Y (ferromagnetic in r²SCAN, unlike the real metal; the moments lower that metal by about 40 meV per Y atom), fcc Rh and α-Ga.", "Our list of phases has no other structure of this formula, so none was compared."], "structure": {"cell": {"a": 3.816, "b": 4.302, "c": 10.613}, "sites": [["Y", "1a", 0, 0, 0], ["Y", "1b", 0, 0.5, 0.2966], ["Y", "1c", 0.5, 0, 0.5078], ["Y", "1d", 0.5, 0.5, 0.7772], ["Rh", "1a", 0, 0, 0.7328], ["Rh", "1b", 0, 0.5, 0.56], ["Rh", "1c", 0.5, 0, 0.2145], ["Ga", "1d", 0.5, 0.5, 0.078]], "relaxed_in": "r²SCAN", "before_relaxation": {"source": "a calculated one from the Alexandria database", "space_group": "Pmm2", "cell": {"a": 3.779, "b": 4.389, "c": 10.63}, "sites": [["Y", "1a", 0, 0, 0], ["Y", "1b", 0, 0.5, 0.2963], ["Y", "1c", 0.5, 0, 0.507], ["Y", "1d", 0.5, 0.5, 0.7772], ["Rh", "1a", 0, 0, 0.7333], ["Rh", "1b", 0, 0.5, 0.5591], ["Rh", "1c", 0.5, 0, 0.2148], ["Ga", "1d", 0.5, 0.5, 0.0763]]}}, "values": {"formation_energy_eV_per_atom": -0.799, "energy_above_hull_meV_per_atom": 48, "cohesive_energy_eV_per_atom": 5.25, "band_gap_eV": 0.0, "states_at_fermi_level_per_eV_per_atom": 0.66, "unenhanced_sommerfeld_coefficient_mJ_per_K2_per_mol_of_atoms": 1.56, "density_g_per_cm3": 7.0, "volume_Å3_per_atom": 21.78, "magnetic_order": "none", "dimensions_of_bonding": 3, "is_polar": true, "nearest_neighbours_Å": {"Rh–Ga": 2.59, "Y–Rh": 2.8}, "neighbours": {"Y1": "3 Rh (1 at 2.84 and 2 at 2.97 Å), 4 Ga at 2.99 Å and 8 Y (4 at 3.72, 2 at 3.81 and 2 at 3.82 Å)", "Y2": "5 Rh (1 at 2.80 and 4 at 3.00 Å), 2 Ga at 3.00 Å and 4 Y at 3.65 Å", "Y3": "7 Rh (4 at 2.93, 2 at 3.06 and 1 at 3.11 Å) and 6 Y (2 at 3.58 and 4 at 3.65 Å)", "Y4": "6 Rh (4 at 2.91 and 2 at 2.99 Å), 1 Ga at 3.19 Å and 8 Y (2 at 3.58, 4 at 3.72 and 2 at 3.82 Å)", "Rh1 and Rh2": "2 Rh at 2.83 Å and 7 Y at 2.80 to 3.06 Å", "Rh3": "2 Ga at 2.59 Å (112° apart) and 7 Y (2 at 2.97, 4 at 3.00 and 1 at 3.11 Å)", "Ga": "2 Rh at 2.59 Å (112° apart) and 7 Y (4 at 2.99, 2 at 3.00 and 1 at 3.19 Å)"}, "shortest_distances_of_other_pairs_Å": {"Ga–Ga": 3.82}, "lowest_mixture_of_other_formulas": [{"formula": "YRh", "space_group": "Pm-3m", "share_of_atoms": 0.75, "formation_energy_eV_per_atom": -0.874, "structure_is_from": "the Materials Project"}, {"formula": "YGa", "space_group": "Cmcm", "share_of_atoms": 0.25, "formation_energy_eV_per_atom": -0.764, "structure_is_from": "the Materials Project"}], "energy_above_that_mixture_meV_per_atom": 48}, "notes_on_the_results": {"notes": ["No lower state came from starting with parallel or opposed spins."]}, "run_times": {"relaxation_and_ground_state": ["The learned potential PET-MAD, first guess at the structure, which DFT may not use (8 atoms): 10 s on 4 vCPUs (Intel Xeon).", "r²SCAN single point, 10 runs (8 atoms): from 12 s (196 k-points, light settings) to 38 s (192 k-points, spin-polarised, light settings) on 4 vCPUs (AMD EPYC), summing to 4.2 min.", "r²SCAN single point, 2 runs (16 atoms, spin-polarised, light settings): 25 s (98 k-points) and 31 s (96 k-points) on 16 vCPUs (AMD EPYC).", "r²SCAN relaxation, 2 runs (8 atoms, 6 steps): 14 s (210 k-points) and 26 s (528 k-points) on 16 vCPUs (AMD EPYC).", "r²SCAN single point with band energies (8 atoms, 270 k-points, bands at 236 k-points): 13 s on 16 vCPUs (AMD EPYC).", "Together these used 46 vCPU-minutes."]}}